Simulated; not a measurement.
{"formula": "AuTaS3", "space_group": "Pnma", "property": "orbital make-up of the electronic states", "method": {"name": "r²SCAN, with Löwdin's projections of the states", "program": "our DFT code", "known_error": "In our tests on 61 crystals, our DFT code and VASP agreed within 0.05 eV on a centre and 1 point on a share nine times in ten, but another choice of orbitals often changes a share by 10 to 60% of itself, and typically moves a centre by 0.1 eV, or by 0.3 for an early metal's d and 0.7 for a metal's p."}, "notes": ["Our DFT code projects the states on free atoms' orbitals, made orthogonal by Löwdin's method, and our own script averages over energy, so counts and shares are approximate.", "A shell's centre is the mean energy of the middle 80% of its filled states, over all its element's atoms, and its marks are the means around their 10% and 90% points. Its count includes its share of the bonds, so a formally empty shell has one too.", "Energies are from the valence-band top, and states are counted down to −12 eV, or −17 for Ta 5d and S 3p. A shell may have gaps between its marks, so its centre is a mean and needn't be a level. Weight in a distant band can pull a mark far out, and the centre too.", "The shares of the highest filled and the lowest empty state are means over any states that are degenerate with them. Those within 0.3 eV can differ, since a flatter band nearby can outweigh that state.", "The rest of the states lies in shells that aren't named, such as most elements' outer s, or in no orbital, as between the atoms. Most metals' empty p shells aren't projected on, so their neighbours' counts and shares take in part of that weight.", "These states are calculated without spin–orbit coupling, which would split Au 5d and Ta 5d."], "caution": "The crystal's structure or ground state is in some doubt; see the notes after the results.", "structure": {"cell": {"a": 10.029, "b": 3.566, "c": 12.223}, "sites": [["Au", "4c", 0.2481, 0.25, 0.2211], ["Ta", "4c", 0.3876, 0.25, 0.8759], ["S", "4c", 0.2705, 0.25, 0.4222], ["S", "4c", 0.4329, 0.25, 0.0943], ["S", "4c", 0.4266, 0.25, 0.6914]], "relaxed_in": "r²SCAN", "starting_structure": "a calculated one from the Open Quantum Materials Database"}, "values": {"filled_shells": {"Au 5d": {"electrons_per_atom": 9.5, "centre_eV": -3.98, "lower_mark_eV": -5.7, "upper_mark_eV": -1.3}, "Ta 5d": {"electrons_per_atom": 3.6, "centre_eV": null, "lower_mark_eV": null, "upper_mark_eV": -1.1}, "S 3p": {"electrons_per_atom": 4.5, "centre_eV": -3.44, "lower_mark_eV": -5.9, "upper_mark_eV": -0.9}}, "shares_within_0.3_eV_of_the_valence_band_top_percent": {"S 3p": 58, "Au 5d": 26, "Ta 5d": 14, "the rest": 3}, "shares_within_0.3_eV_of_the_conduction_band_bottom_percent": {"Ta 5d": 62, "S 3p": 25, "Au 5d": 4, "the rest": 9}, "shares_of_the_highest_filled_state_percent": {"S 3p": 63, "Au 5d": 26, "Ta 5d": 9, "the rest": 2}, "shares_of_the_lowest_empty_state_percent": {"Ta 5d": 60, "S 3p": 29, "Au 5d": 2, "the rest": 9}}, "ground_state": {"method": "r²SCAN", "program": "our DFT code", "energy_above_hull_meV_per_atom": 84, "magnetic_order": "none"}, "notes_on_the_results": {"notes": ["Part of Ta 5d lies far down, among the s bands, which pull its lower mark down to −10.3 eV, and can pull its centre too, which comes out at −4.04 eV, so neither is given as a value.", "The remaining notes are on the crystal's structure and ground state.", "Another structure of this formula, one built by analogy with a form of AgTaS₃, in space group Cmcm, lies 42 meV per atom below the crystal.", "In r²SCAN, a gap as narrow as this crystal's is often half the real one, or less."]}, "run_times": {"this_property": ["Our DFT code, r²SCAN single point with density of states (20 atoms, 72 k-points, 480-point k-mesh for the density of states): 79 s on 16 vCPUs (Intel Xeon)."]}}